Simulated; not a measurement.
{"formula": "Tl4Si5O12", "space_group": "C2/c", "property": "refractive index and optical absorption", "method": {"name": "r²SCAN by independent particles, moved to HSE06's gap, without excitons, local fields, phonons or spin–orbit coupling", "program": "dft", "known_error": "In our tests on 54 crystals with direct gaps over 1.2 eV, it missed the refractive index measured below the gap by 3% on average, while Abbe numbers were about a quarter too high, and absorption near the edge was often only half the measured."}, "notes": ["If p, d or f levels of Tl form a band edge, spin–orbit coupling mixes them, which can brighten a weak or forbidden transition, though not one that parity forbids, and can shrink the spread between polarisations.", "The remaining notes are on the crystal's structure and ground state.", "The gap in r²SCAN is typically 20 to 30% too narrow, by our tests.", "With spin–orbit coupling a gap in r²SCAN is usually too narrow, so it needn't be nearer the real one than the gap without."], "caution": "Some of these results are doubtful; see the notes after them.", "structure": {"cell": {"a": 9.233, "b": 11.665, "c": 13.212, "beta": 94.71}, "sites": [["Tl", "8f", 0.1018, 0.0297, 0.3771], ["Tl", "8f", 0.1683, 0.202, 0.6307], ["Si", "4e", 0, 0.4899, 0.25], ["Si", "8f", 0.0574, 0.3048, 0.0814], ["Si", "8f", 0.2261, 0.3926, 0.8974], ["O", "8f", 0.0512, 0.4127, 0.1588], ["O", "8f", 0.0936, 0.238, 0.4377], ["O", "8f", 0.1061, 0.3557, 0.9748], ["O", "8f", 0.1352, 0.4304, 0.7911], ["O", "8f", 0.1652, 0.0093, 0.0592], ["O", "8f", 0.1865, 0.2226, 0.1327]], "relaxed_in": "r²SCAN", "starting_structure": "a measured one from the Crystallography Open Database"}, "values": {"refractive_index_at_long_wavelengths": 1.83, "electronic_permittivity": 3.34, "refractive_index_at_589_nm": 1.88, "refractive_index_at_589_nm_by_polarisation": {"at 19° from a": 1.86, "along b": 1.88, "at 24° from c": 1.89}, "birefringence_at_long_wavelengths": 0.018, "birefringence_at_589_nm": 0.023, "abbe_number": 23, "onset_of_direct_absorption_at_1_per_μm_eV": 4.25, "onset_above_band_gap_eV": 0.12, "onset_of_direct_absorption_at_10_per_μm_eV": 4.53, "direct_absorption_at_589_nm_per_μm": 0, "efficiency_of_an_ideal_solar_cell_0.5_μm_thick_by_direct_absorption_percent": 0.0}, "ground_state": {"method": "r²SCAN", "program": "dft", "energy_above_hull_meV_per_atom": 0, "magnetic_order": "none"}, "notes_on_the_results": {"notes": ["Every transition is moved up by 0.58 eV, which makes the least direct gap 4.16 eV, as in HSE06. The band gap in HSE06 is 4.14 eV, and without phonons nothing is absorbed between the two.", "The transition across r²SCAN's least direct gap, at Γ, is weak: its Kane energy 2|p|²/m is 0.36 eV, as a mean over polarisations. The first transition at that point whose mean Kane energy is 1 eV or more lies 0.28 eV higher.", "Some polarisation reaches 1 per μm at 4.18 eV, and at 4.37 eV all of them do, a spread of 0.20 eV. The first polarisation lies at 31° from c and the last at 37° from a, 80° apart.", "Up to 11 eV, the mean ε₂, smoothed by 0.1 eV, has 5 peaks, of which the lowest in energy and the most prominent are 2.5 at 4.8 eV, 3.0 at 6.5 eV, 3.0 at 7.4 eV and 2.3 at 9.4 eV.", "Spin–orbit coupling, which is left out, narrows the least direct gap by 0.13 eV, and may move the onsets by as much.", "The onsets share the error of HSE06's gap. In our tests on crystals other than halides to which it gave 4 to 6 eV, HSE06 missed 14 measured band gaps by 0.4 eV on average, nearly always too narrow, and 28 edges of absorption by as much, either way.", "The remaining notes are on the crystal's structure and ground state.", "The ground state's band edges weren't searched for again with spin–orbit coupling, so its gap with that may be too wide."]}, "run_times": {"this_property": ["HSE06 single point with band energies (42 atoms, 8 k-points, bands at 5 k-points): 35 s on 32 vCPUs (AMD EPYC).", "r²SCAN single point with independent-particle optics (42 atoms, 24 k-points, 143 empty bands, k·p interpolation between the k-points): 9.2 min on 16 vCPUs (AMD EPYC).", "r²SCAN single point with independent-particle optics (42 atoms, 24 k-points, 1 k-point for the optics, 78 empty bands): 60 s on 4 vCPUs (AMD EPYC 9R45).", "Together these used 2.8 vCPU-hours."]}}